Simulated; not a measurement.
{"formula": "Y2PdGeSi", "space_group": "C2/m", "property": "magnetic ordering temperature, exchange couplings and magnons", "method": {"name": "r²SCAN linear response, with a classical Monte Carlo", "program": "The DFT code and UppASD 6.0.2"}, "notes": ["The spins are turned slightly, with all the electrons free to relax, and the energy is mapped on E = −Σ J e·e over pairs of unit vectors, so a positive J favours parallel spins.", "The Curie–Weiss temperature is much rougher than an ordering temperature, and can have the wrong sign where couplings compete.", "A coupling's neighbours are the number of such pairs that an atom of its first site has, on average.", "An element's sites are numbered as they come in the structure.", "The remaining notes are on the crystal's structure and ground state.", "r²SCAN can give a metal moments that are too large, or that the real one lacks, and can choose the wrong order."], "caution": "Some of these results are doubtful; see the notes after them.", "structure": {"cell": {"a": 10.591, "b": 4.248, "c": 10.238, "beta": 118.11}, "sites": [["Y", "4i", 0.0032, 0, 0.3259], ["Y", "4i", 0.1865, 0, 0.1081], ["Pd", "4i", 0.2692, 0, 0.6308], ["Ge", "4i", 0.4799, 0, 0.1178], ["Si", "4i", 0.368, 0, 0.4358]], "relaxed_in": "r²SCAN", "starting_structure": "a calculated one from the Open Quantum Materials Database"}, "values": {"curie_temperature_K": 150, "mean_field_temperature_K": 220, "curie_weiss_temperature_K": 220, "model_keeps_the_order": true, "magnon_bandwidth_meV": 300, "mean_spins_with_what_they_induce_μB": {"Y2": 0.56}, "chief_couplings": [{"pair": "Y2–Y2", "distance_Å": 3.5, "neighbours": 1, "J_meV": 6.6}, {"pair": "Y2–Y2", "distance_Å": 3.74, "neighbours": 2, "J_meV": 14.7}, {"pair": "Y2–Y2", "distance_Å": 4.25, "neighbours": 2, "J_meV": 3.9}, {"pair": "Y2–Y2", "distance_Å": 5.51, "neighbours": 2, "J_meV": 1.3}, {"pair": "Y2–Y2", "distance_Å": 5.71, "neighbours": 4, "J_meV": 1.8}, {"pair": "Y2–Y2", "distance_Å": 7.08, "neighbours": 2, "J_meV": -1.5}, {"pair": "Y2–Y2", "distance_Å": 7.63, "neighbours": 1, "J_meV": 1.1}, {"pair": "Y2–Y2", "distance_Å": 7.93, "neighbours": 1, "J_meV": 2.0}]}, "ground_state": {"method": "r²SCAN", "program": "dft", "energy_above_hull_meV_per_atom": 0, "magnetic_order": "ferromagnetic"}, "notes_on_the_results": {"notes": ["No d or f shell in it has a moment of over 0.25 μB, so the model takes the atoms with the largest moments for its spins. Such moments needn't act as rigid spins, so its temperatures may be far off.", "In this calculation it is a metal. The moment on Y1 (0.13 μB) counts as induced, and not as a spin. Induced moments are by Hirshfeld's partitioning.", "All of one atom's couplings add up to: Y2 +56.9 meV. The model fades them out between 12 and 24 Å, and each sum is of the faded ones, though the chief couplings are given whole.", "In the model this order is stable against every small turn, so no spiral, canting or other order lies lower.", "Moments this small change their size as they turn, which the model leaves out, so the temperatures may be wrong by a factor of two or more.", "The magnons are from linear spin-wave theory without anisotropy, and the stiffness D of ħω = Dq² is 700 meV Å², the geometric mean of three principal values that run from 440 to 990. That is an exchange stiffness A of 1.5 pJ/m. But the long waves depend too much on distant couplings for that to be given as a value. The higher magnons would be broadened by the electrons' spin flips. The model holds these small moments at a fixed size, so its magnons may be far off.", "The response is on a k-mesh of 540 points, with a smearing of 0.1 eV.", "A metal's distant couplings converge slowly. In our test on 142 metals of up to 16 atoms, by the force theorem, a k-mesh 1.5 times as fine, with the couplings faded out by 36 Å, changed the mean-field temperature by a median 1%. It changed those stiffnesses and magnon speeds that we would give as values by a median 3%, and one in ten by over 14%, and it reversed the order's stability against small turns in 9 of the metals."]}, "run_times": {"this_property": ["r²SCAN single point (10 atoms, 100 k-points, spin-polarised, light settings): 17 s on 4 vCPUs (AMD EPYC).", "r²SCAN single point with exchange couplings (10 atoms, 540 k-points, spin-polarised): 6.4 min on 16 vCPUs (Intel Xeon).", "UppASD, classical Heisenberg Monte Carlo temperature scan with the model's ground state and spin waves (2 spins and 575 couplings per cell, supercells of some thousands of spins): 5.2 min on 2 vCPUs (AMD EPYC).", "Together these used 1.9 vCPU-hours."]}}